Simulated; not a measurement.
{"property": "formation energy and charge levels of a defect in a 2D semiconductor or insulator", "host": "monolayer SnSe₂ (1T)", "formula": "SnSe2", "defect": "Ag on a site of Se", "symbol": "Ag_Se", "series": ["Atoms on a site of Se, in monolayer SnSe₂, with what is put in changing", "Monolayers with Ag on the site of an anion, with the host changing"], "method": "Plane-wave PAW DFT in our DFT code, on a free-standing monolayer that repeats only in its plane, with no symmetry and no vibrations. r²SCAN+rVV10 made 62 rough relaxations in a cell of 36 sites at one k-point, from different sites, remade bonds, random moves and net spins, and from the lowest neutral shapes among 120 relaxations in a learned potential. The search had no starts from the learned potential PET-MAD. In 3,051 other cases its starts gave a neutral form over 0.1 eV (4% of a typical gap) below the other first starts' in 1.0%, and such a form of another defect in 2.4%. That test covered only neutral states. r²SCAN+rVV10 relaxed the lowest few at each charge in the main cell of 108 sites at Γ, and HSE06, which has no dispersion here, relaxed the lowest few of those, and each charge's shape at the next. r²SCAN+rVV10 also tried HSE06's lowest. rev-vdW-DF2 relaxed only r²SCAN+rVV10's lowest, or failing that HSE06's. Each of these three functionals has its own lattice, which is held. Forces were brought under 0.025 eV/Å. The charges from −2 to +2 were tried. The screened hybrid is a single point on HSE06's structure. It is r²SCAN with a share of exact exchange that follows the sheet's calculated screening, from 10% at short range to 100% at long range. Spin–orbit coupling is only in the values that name it, which are single points with any moment along the normal. Each listed charge's lowest state in the main cell was tested by our DFT code's search for lower electronic states. A charged cell is corrected to a lone defect by our own form of the dielectric-slab correction (after Komsa and others, Phys. Rev. X 4, 031044), with r²SCAN+rVV10's static polarisabilities and the far atoms' potentials.", "lab_check_and_known_error": "This kind missed its lab check for levels, sites and ionisation energies, and passed it for the type of doping. The levels were measured by tunnelling in Mo and W dichalcogenides on substrates, while these sheets are free, and are themselves uncertain by 0.1 to 0.35 eV. With spin–orbit shifts added, HSE06's one-electron levels missed 21 measured depths by 0.30 eV on average (14% of the gap, against a mark of 10%), mostly by being shallower, and ordered 87% of clearly different pairs rightly. Its charge transition levels missed 12 by 0.29 eV (15%), the screened hybrid's by 0.27 (14%), and both ordered only 55% rightly. HSE06 had the measured type of doping in 24 of 26 cases, and the site, shape or spin in 10 of 14, some of them measured on thicker crystals, and two hosts' ionisation energies missed by 3% on average. Before doubtful measurements were set aside those were 25 of 29, 10 of 15 and, for three hosts, 6%. No formation energy was checked against a measurement. In r²SCAN+rVV10, and mostly in Mo and W dichalcogenides, a cell about twice as large moved formation energies and levels by 0.02 eV on average (under 1% of the mean energy or gap), though a shallow carrier's can move by 0.2. In that functional VASP repeated 49 formation energies to 0.02 eV on average (0.7% of their mean size), and 99 levels to under 0.01 eV (0.3% of the gap). In 59 cases from across this kind, a search with three times the starts found an HSE06 state that was over 0.1 eV lower (4% of a typical gap) at 10 of 195 charges, by up to 0.85 eV, though at none in a Mo or W dichalcogenide.", "definitions": "A defect counts as named while its guests stay near their sites and no other atom leaves its own by most of a bond. Other defects of the same atoms, such as swaps, weren't searched in full. Charge transition levels are thermodynamic, between the lowest shapes and spins found at each charge, and include the weakly screened energy of charging a sheet in vacuum. Of the band gaps, only the screened hybrid's and G₀W₀'s have that energy too, so a level just beyond another method's edge (a negative depth) can be inside a free sheet's gap. The screened hybrid's depths can be a few tenths of an eV too large, as its gap is mostly wider than G₀W₀'s and lacks spin–orbit coupling. A substrate or a dielectric would narrow the gap, and make donors and acceptors shallower. A carrier spreads over the cell if its mean weight on the outer half of the atoms is over 60% of that on all. A charge that is only such a carrier isn't counted, and a method that doesn't hold a charge has no value for its levels. A defect that is positive at mid-gap acts as a donor, and one that is negative as an acceptor, while a neutral one may still be a deep trap. There two charges are given where a level lies within 0.1 eV, and a neutral defect's spread carrier counts as given up. The screening length is 2π times the in-plane polarisability. One-electron levels are Kohn–Sham eigenvalues above that method's valence band, aligned by the far atoms with no charge correction. They're among the ten bands on either side of the last filled one, less those that spread over the cell. Without spin or spin–orbit coupling each holds two electrons. HSE06's solid reservoirs have r²SCAN+rVV10's cells, which are scaled to its own minimum unless they hold layers, chains or molecules. In a limit that is rich in one of the host's elements, the monolayer sets the other's, and no further compound is considered. A method in which the monolayer is unstable against its elements has no such limits. Heights count from the bent sheet, and nearest atoms are in Å from the defect's middle, with z along the normal. Moments are Hirshfeld's. A small v is a vacancy.", "notes": ["Ag_Se(+1) is counted, in r²SCAN+rVV10 and the runs that start from it, with another shape. There: One Ag lies on a site of Se, with 3 Sn at 2.84 Å.", "At the charge -2, r²SCAN+rVV10 didn't hold a further electron at the defect.", "In the screened hybrid the charge +2 isn't listed as stable, since it's the lowest only at Fermi levels where the perfect sheet itself traps carriers, or within 0.05 eV of those."], "host_values": {"lattice_constants_Å": {"HSE06": [3.823], "r²SCAN+rVV10": [3.815], "rev-vdW-DF2": [3.848]}, "bonds_in_HSE06_Å": {"Sn–Se": [2.7]}, "band_gap_eV": {"HSE06": 1.52, "screened hybrid": 2.36, "r²SCAN+rVV10": 1.1, "rev-vdW-DF2": 0.71, "r²SCAN+rVV10 with spin–orbit coupling": 1.08, "G₀W₀ from r²SCAN, on HSE06's structure": 2.19}, "valence_band_from_the_vacuum_eV": {"HSE06": -6.58, "screened hybrid": -7.05, "r²SCAN+rVV10": -6.34, "rev-vdW-DF2": -6.17, "r²SCAN+rVV10 with spin–orbit coupling": -6.29}, "static_screening_length_in_r²SCAN+rVV10_Å": 57.8, "carriers_trapped_by_the_perfect_sheet": {"about": "In the same cells and methods, the sheet with no defect was searched for a pair of holes or of electrons that traps itself, from joined atoms and broken bonds, and in HSE06 for a single carrier, from a few distortions. A positive depth means that they are lower trapped than in the band, and a negative one that the state is metastable. No barrier to trapping was calculated, and none of this was checked against a measurement.", "states": [{"carriers": "two holes", "structure_in_HSE06": "Of the host's atoms, these have drawn together: Se–Se from 3.82 to 2.39 Å. Of the host's atoms, these have drawn apart: Se–Sn from 2.70 to 3.85 Å (×2). The sheet bends by 0.2 Å across the cell.", "transition": "(+2/0)", "above_the_valence_band_eV": {"HSE06": -0.08, "screened hybrid": 0.24, "r²SCAN+rVV10": -0.44}}]}, "formation_energy_eV_per_formula_unit": {"HSE06": -1.22, "r²SCAN+rVV10": -1.11, "rev-vdW-DF2": -0.81}}, "formation_energy_when_neutral_eV": {"caution": "Some of these results are doubtful; see the notes after them.", "from fcc Ag and solid Se (P3_121)": {"HSE06": 2.16, "r²SCAN+rVV10": 2.32, "rev-vdW-DF2": 1.66}, "on the two limits": "They are lower bounds, since a guest's own compounds with the host's elements may form first, which can raise them by several eV.", "Sn-rich, with Ag from fcc Ag": {"HSE06": 1.55, "r²SCAN+rVV10": 1.76, "rev-vdW-DF2": 1.25}, "Se-rich, with Ag from fcc Ag": {"HSE06": 2.16, "r²SCAN+rVV10": 2.32, "rev-vdW-DF2": 1.66}, "notes_on_the_results": {"caution": ["The defect overlaps its images, so this value depends on the cell's size. In r²SCAN+rVV10 it moves by +0.23 eV from Γ to the zone's boundary. In r²SCAN+rVV10 and rev-vdW-DF2 a carrier spreads over the cell, unlike in HSE06."]}}, "charge_with_the_Fermi_level_at_mid_gap": {"HSE06": "+1", "screened hybrid": "+1", "r²SCAN+rVV10": "+1", "rev-vdW-DF2": "+1"}, "charges_stable_within_the_gap": {"HSE06": [1, 0], "screened hybrid": [1, 0, -1]}, "charge_transition_levels": [{"transition": "(+2/+1)", "caution": "Some of these results are doubtful; see the notes after them.", "from_the_vacuum_eV": {"HSE06": -6.81, "screened hybrid": -6.88, "r²SCAN+rVV10": -6.93, "rev-vdW-DF2": -6.91, "r²SCAN+rVV10 with spin–orbit coupling": -6.92}, "above_the_valence_band_eV": {"HSE06": -0.23, "screened hybrid": 0.16, "r²SCAN+rVV10": -0.6, "rev-vdW-DF2": -0.73, "r²SCAN+rVV10 with spin–orbit coupling": -0.62}, "below_the_conduction_band_eV": {"HSE06": 1.76, "screened hybrid": 2.2, "r²SCAN+rVV10": 1.7, "rev-vdW-DF2": 1.45, "r²SCAN+rVV10 with spin–orbit coupling": 1.7}, "notes_on_the_results": {"caution": ["In HSE06 and the screened hybrid the perfect sheet's own level for trapped holes is deeper than this one or within 0.2 eV of it, so in this step the defect holds them little better, if at all. At the charge +1, r²SCAN+rVV10 has another shape or spin than HSE06, and rev-vdW-DF2 starts from that. At the charge +2 the same atoms were 0.2 eV lower as another defect, in r²SCAN+rVV10's rough search, which isn't counted."]}}, {"transition": "(+1/0)", "caution": "Some of these results are doubtful; see the notes after them.", "from_the_vacuum_eV": {"HSE06": -5.43, "screened hybrid": -5.55, "r²SCAN+rVV10": -5.55, "rev-vdW-DF2": -5.76, "r²SCAN+rVV10 with spin–orbit coupling": -5.54}, "above_the_valence_band_eV": {"HSE06": 1.14, "screened hybrid": 1.5, "r²SCAN+rVV10": 0.78, "rev-vdW-DF2": 0.42, "r²SCAN+rVV10 with spin–orbit coupling": 0.75}, "below_the_conduction_band_eV": {"HSE06": 0.38, "screened hybrid": 0.86, "r²SCAN+rVV10": 0.32, "rev-vdW-DF2": 0.3, "r²SCAN+rVV10 with spin–orbit coupling": 0.32}, "notes_on_the_results": {"caution": ["The defect overlaps its images, so this value depends on the cell's size. In r²SCAN+rVV10 it moves by +0.13 eV from Γ to the zone's boundary. In r²SCAN+rVV10, rev-vdW-DF2 and r²SCAN+rVV10 with spin–orbit coupling a carrier spreads over the cell, unlike in HSE06. At the charge +1, r²SCAN+rVV10 has another shape or spin than HSE06, and rev-vdW-DF2 starts from that."]}}, {"transition": "(0/-1)", "from_the_vacuum_eV": {"HSE06": -5.05, "screened hybrid": -5.05}, "above_the_valence_band_eV": {"HSE06": 1.53, "screened hybrid": 2.0}, "below_the_conduction_band_eV": {"HSE06": -0.01, "screened hybrid": 0.36}}], "agreement_of_the_methods": "HSE06, r²SCAN+rVV10 and rev-vdW-DF2 agree on the sign of the formation energy from the elements, and span 0.66 eV, or 28% of the largest. HSE06, screened hybrid, r²SCAN+rVV10 and rev-vdW-DF2 agree on its charge at mid-gap. From the vacuum, the 4 functionals' (+2/+1) levels span 0.12 eV, or 8% of HSE06's gap. From the vacuum, the 4 functionals' (+1/0) levels span 0.33 eV, or 22% of HSE06's gap. From the vacuum, the 2 functionals' (0/-1) levels span 0.00 eV, or 0% of HSE06's gap.", "states": [{"charge": 2, "method": "HSE06", "net_spin_μB": 1, "structure": "One Ag lies 0.27 Å outwards and 0.54 Å sideways from a site of Se, with 1 Se at 2.68 Å and 3 Sn at 3.12 (×2) and 3.14 Å. Of the host's atoms, these have drawn apart: Se–Sn from 2.70 to 3.66 Å. The sheet bends by 0.2 Å across the cell.", "largest_moments_μB": ["Ag 0.18", "Sn 0.16", "Se 0.16", "Se 0.11", "Se 0.10", "Se 0.10", "Se 0.06"], "Bader_charges_e": ["Ag +0.26"], "one_electron_levels_in_the_gap_eV": {"HSE06": ["0.29: up, filled, 64% on Se, 19% on Sn, 17% on Ag", "1.06: down, empty, 59% on Se, 23% on Sn, 18% on Ag"], "r²SCAN+rVV10 with spin–orbit coupling": ["0.08: filled", "0.49: empty"]}, "charge_correction_eV": 2.23, "nearest_atoms": ["Ag 0.00 0.00 1.69", "Sn 0.01 -2.71 0.15", "Se 1.56 2.17 1.52", "Sn -2.14 0.64 -0.50", "Sn 2.17 0.64 -0.49", "Se -2.00 2.61 1.35", "Se -3.68 -0.47 1.40", "Se 2.00 -3.76 1.64", "Se -1.94 -3.80 1.66", "Se 3.87 -0.47 1.36", "Se -0.02 1.64 -1.78", "Se 1.91 -1.67 -1.61", "Se -1.87 -1.71 -1.63", "Sn -0.04 3.77 -0.03"]}, {"charge": 1, "method": "HSE06", "net_spin_μB": 0, "structure": "One Ag lies 0.17 Å outwards and 0.57 Å sideways from a site of Se, with 1 Se at 2.73 Å and 3 Sn at 2.79, 2.98 and 3.23 Å. Of the host's atoms, these have drawn apart: Se–Sn from 2.70 to 3.38 Å. The sheet bends by 0.3 Å across the cell.", "Bader_charges_e": ["Ag +0.15"], "one_electron_levels_in_the_gap_eV": {"HSE06": ["0.21: filled, 70% on Se, 17% on Sn, 13% on Ag"], "r²SCAN+rVV10 with spin–orbit coupling": ["0.00 (×2): filled"]}, "charge_correction_eV": 0.57, "nearest_atoms": ["Ag 0.00 0.00 1.61", "Sn -0.24 -2.53 0.46", "Se 1.44 2.31 1.39", "Sn 1.92 0.63 -0.59", "Sn -2.38 0.61 -0.49", "Se -2.19 2.58 1.32", "Se 3.60 -0.43 1.35", "Se -4.01 -0.44 1.41", "Se -0.27 1.63 -1.83", "Se 1.85 -3.80 1.74", "Se -2.28 -3.81 1.77", "Se -2.16 -1.71 -1.60", "Se 1.70 -1.69 -1.64", "Sn -0.26 3.77 -0.11"], "next_states_found": [{"higher_by_eV": {"HSE06": 0.09}, "net_spin_μB": 0, "structure": "One Ag lies 0.15 Å outwards from a site of Se, with 3 Sn at 2.87 and 2.90 (×2) Å."}]}, {"charge": 0, "method": "HSE06", "net_spin_μB": 1, "structure": "One Ag lies 0.11 Å outwards and 0.50 Å sideways from a site of Se, with 3 Sn at 2.85 (×2) and 2.94 Å. The sheet bends by 0.2 Å across the cell.", "largest_moments_μB": ["Sn 0.11", "Sn 0.11", "Se 0.10", "Se 0.10", "Se 0.10", "Se 0.07", "Se 0.07"], "Bader_charges_e": ["Ag +0.05"], "one_electron_levels_in_the_gap_eV": {"HSE06": ["0.12: up, filled, 68% on Se, 16% on Ag, 16% on Sn", "1.04: up, filled, 65% on Se, 30% on Sn, 5% on Ag", "0.27: down, filled, 64% on Se, 20% on Ag, 17% on Sn"], "r²SCAN+rVV10 with spin–orbit coupling": ["0.00: filled", "0.04: filled"]}, "nearest_atoms": ["Ag 0.00 0.00 1.56", "Sn 2.31 0.79 0.09", "Sn 0.48 -2.39 0.09", "Sn -1.65 0.96 -0.68", "Se -3.20 -0.16 1.28", "Se -1.45 2.86 1.28", "Se 2.39 -3.58 1.68", "Se 4.30 -0.27 1.68", "Se 2.44 -1.40 -1.55", "Se 2.30 3.16 1.57", "Se -1.58 -3.56 1.57", "Se -1.48 -1.39 -1.80", "Se 0.47 1.99 -1.80"], "next_states_found": [{"higher_by_eV": {"HSE06": 0.04}, "net_spin_μB": 1, "structure": "One Ag lies 0.13 Å outwards and 0.57 Å sideways from a site of Se, with 1 Se at 2.74 Å and 3 Sn at 2.79, 2.97 and 3.14 Å. Of the host's atoms, these have drawn apart: Se–Sn from 2.70 to 3.37 Å. The sheet bends by 0.3 Å across the cell."}]}, {"charge": -1, "method": "HSE06", "net_spin_μB": 0, "structure": "One Ag lies 0.08 Å outwards and 0.68 Å sideways from a site of Se, with 3 Sn at 2.86 (×2) and 2.91 Å and 2 Se at 3.05 Å. The sheet bends by 0.3 Å across the cell.", "Bader_charges_e": ["Ag +0.11"], "one_electron_levels_in_the_gap_eV": {"HSE06": ["0.08: filled, 91% on Se, 9% on Sn", "0.22: filled, 72% on Se, 16% on Sn, 13% on Ag", "1.03: filled, 67% on Se, 29% on Sn"]}, "charge_correction_eV": 0.52, "nearest_atoms": ["Ag 0.00 0.00 1.51", "Sn 2.45 0.67 0.21", "Sn 0.65 -2.45 0.20", "Sn -1.50 0.87 -0.82", "Se -3.02 -0.25 1.22", "Se -1.30 2.75 1.23", "Se 2.64 -1.52 -1.49", "Se 4.53 -0.39 1.76", "Se 2.60 -3.72 1.76", "Se -1.38 -1.49 -1.88", "Se 0.60 1.95 -1.88", "Se -1.56 -3.71 1.61", "Se 2.44 3.21 1.61"]}], "run_times": ["r²SCAN+rVV10 single point in our DFT code (36 atoms): 18 s on 4 vCPUs (AMD EPYC).", "r²SCAN+rVV10 rough relaxations of the search, up to eight in turn, in our DFT code, 16 runs (36 atoms): 62 to 2,344 s each on 4 vCPUs (AMD EPYC 9755).", "relaxations with a learned potential, and not DFT (36 atoms): 5 s on one shared H100.", "r²SCAN+rVV10 single point in our DFT code, 5 runs (108 atoms): 45 to 231 s each on 16 vCPUs (AMD EPYC, AMD EPYC 9755).", "r²SCAN+rVV10 relaxation in our DFT code, 13 runs (108 atoms): 204 to 837 s each on 16 vCPUs (AMD EPYC 9755).", "HSE06 single point in our DFT code (108 atoms): 14 s on one H200.", "HSE06 relaxation in our DFT code, 13 runs (108 atoms): 14 to 136 s each on one H100.", "HSE06 search for a lower electronic state in our DFT code, 6 runs (108 atoms): 36 to 46 s each on one H100.", "r²SCAN+rVV10 search for a lower electronic state in our DFT code, 4 runs (108 atoms): 473 to 546 s each on 16 vCPUs (AMD EPYC 9755).", "screened hybrid single point in our DFT code (108 atoms): 36 s on one H200.", "screened hybrid single point with a search for a lower electronic state in our DFT code, 4 runs (108 atoms): 55 to 110 s each on one H100.", "rev-vdW-DF2 single point in our DFT code (108 atoms): 47 s on 16 vCPUs (AMD EPYC).", "rev-vdW-DF2 relaxation with a search for a lower electronic state in our DFT code, 4 runs (108 atoms): 139 to 552 s each on 16 vCPUs (AMD EPYC 9755).", "r²SCAN+rVV10 spin–orbit single point in our DFT code (108 atoms): 14 s on one H200.", "r²SCAN+rVV10 spin–orbit single point with a search for a lower electronic state in our DFT code, 3 runs (108 atoms): 21 to 39 s each on one H100."]}